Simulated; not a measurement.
{"formula": "Mg2In3VS8", "space_group": "R-3m", "property": "effective masses", "method": {"name": "r²SCAN without spin–orbit coupling or phonons, as the bare bands' conductivity masses, averaged over each edge's carriers at 300 K", "program": "The DFT code and BoltzTraP2 26.3.1", "known_error": "We have no test on magnets or on bands as narrow as its electrons' and holes', whose masses depend strongly on the functional, and whose real carriers often hop as small polarons."}, "notes": ["A carrier's mass is the harmonic mean over directions.", "The distance to the next band is the least at one k-point, among the states within 0.1 eV of the edge.", "The masses are averaged over magnetic domains.", "Spin–orbit coupling on its heavy atoms can change the masses markedly.", "The moments are held in their order, which a real crystal may have lost at 300 K. Another order, even of nearly the same energy, can halve or double a heavy mass.", "The remaining notes are on the crystal's structure and ground state.", "r²SCAN can choose the wrong magnetic order, or give one to a crystal that really has none."], "caution": "Some of these results are doubtful; see the notes after them.", "structure": {"cell": {"a": 7.566, "c": 18.407}, "sites": [["Mg", "6c", 0, 0, 0.3755], ["In", "9d", 0.5, 0, 0.5], ["V", "3a", 0, 0, 0], ["S", "6c", 0, 0, 0.2428], ["S", "18h", 0.1528, 0.8472, 0.0807]], "relaxed_in": "r²SCAN", "starting_structure": "a calculated one from the Alexandria database"}, "values": {"electron_mass_mₑ": 5.8, "electron_masses_by_direction_mₑ": {"in the ab plane": 9.5, "along c": 3.2}, "electron_density_of_states_mass_mₑ": 7.0, "effective_density_of_conduction_states_at_300_K_per_cm3": 4.6e+20, "distance_to_the_next_conduction_band_of_its_spin_eV": 0.81, "hole_mass_mₑ": 3.3, "hole_masses_by_direction_mₑ": {"in the ab plane": 2.5, "along c": 9.8}, "hole_density_of_states_mass_mₑ": 3.8, "effective_density_of_valence_states_at_300_K_per_cm3": 1.9e+20, "distance_to_the_next_valence_band_of_its_spin_eV": 0.15}, "ground_state": {"method": "r²SCAN", "program": "dft", "energy_above_hull_meV_per_atom": 30, "magnetic_order": "antiferromagnetic"}, "notes_on_the_results": {"notes": ["The gap of these bands, 0.64 eV, is well under HSE06's, 2.06, but HSE06 can overstate the gaps of such compounds, so either may be the nearer.", "The magnetic cell is twice as large as the crystal's primitive cell. That folds the bands, so the next band can be the same one, brought from another wavevector.", "The remaining notes are on the crystal's structure and ground state.", "In its magnetic order, a distortion strains the crystal by up to 0.4% and shifts atoms by up to 0.02 Å, which is averaged out in the structure that is given.", "Without a U, the gap in r²SCAN of a compound with moments on an open d shell can be several times too narrow."]}, "run_times": {"this_property": ["r²SCAN single point with band energies, 6 runs (28 atoms, 64 k-points, spin-polarised): from 31 s (bands at 33 k-points) to 2.2 min (bands at 320 k-points) on 16 vCPUs (AMD EPYC), summing to 8.8 min.", "BoltzTraP2, band interpolation and Boltzmann transport (28 atoms, 8 bands, 474 irreducible k-points): 4 s on 4 vCPUs (Intel Xeon).", "Together these used 2.4 vCPU-hours."]}}